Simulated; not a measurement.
{"formula": "Ca2Pt4AuGe3", "space_group": "P-4m2", "property": "Mössbauer parameters", "of": {"nucleus": "197Au"}, "method": {"name": "r²SCAN", "program": "dft", "known_error": "Those of linear gold(I) were 11 to 38% too small, and those of square-planar gold(III) up to 1.9 mm/s off, most of all where the measured one is near zero."}, "notes": ["Spin–orbit coupling is left out, which can move the gradients at and beside Pt and Au. In our tests it moved some heavy elements' by next to nothing, and Bi's in Bi₂Se₃ by over half."], "structure": {"cell": {"a": 4.181, "c": 10.899}, "sites": [["Ca", "2g", 0, 0.5, 0.2548], ["Pt", "1a", 0, 0, 0], ["Pt", "1b", 0.5, 0.5, 0], ["Pt", "2g", 0, 0.5, 0.6535], ["Au", "1c", 0.5, 0.5, 0.5], ["Ge", "1d", 0, 0, 0.5], ["Ge", "2g", 0, 0.5, 0.8715]], "relaxed_in": "r²SCAN", "starting_structure": "a calculated one from the Alexandria database"}, "values": {"sites": {"Au": {"isomer_shift_mm_per_s": null, "quadrupole_splitting_mm_per_s": -0.43, "Vzz_1e21_V_per_m2": -4.09, "asymmetry": 0, "Vzz_axis": "along c"}}}, "ground_state": {"method": "r²SCAN", "program": "dft", "energy_above_hull_meV_per_atom": 56, "magnetic_order": "none"}, "notes_on_the_results": {"notes": ["The parameters are for atoms at rest. Velocities are for the γ ray of 77.3 keV. The splitting has the sign of eQVzz, for the ground level's tabulated quadrupole moment Q of +547 mb (Stone, IAEA, INDC(NDS)-0833, 2021).", "At Au the isomer shift comes out as +2.11 mm/s.", "By Löwdin's projections in the DFT code, Au's d orbitals hold 9.66 electrons, and dxy + dx²−y² − (dxz + dyz)/2 − dz² is −0.03, with z along the axis of Vzz. These counts move charge from anions to cations, so they compare only between sites with like neighbours, and to about 0.03 electron. A positive imbalance makes Vzz more positive, but uneven p orbitals, which aren't counted, often outweigh it.", "The isomer shift is against a source in Pt, from the density at the nucleus by a straight line that is fitted to the measured shifts of 12 sites. It misses those by nearly a fifth of their range, so the shift isn't given as a value."]}, "run_times": {"this_property": ["r²SCAN single point with electric field gradients (10 atoms, 2,000 k-points): 4.7 min on 4 vCPUs (Intel Xeon).", "r²SCAN single point with electric field gradients on a coarser k-mesh as a check (10 atoms, 968 k-points): 42 s on 4 vCPUs (Intel Xeon).", "r²SCAN single point (10 atoms, 432 k-points): 61 s on 4 vCPUs (Intel Xeon).", "Together these used 26 vCPU-minutes."]}}